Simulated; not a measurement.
{"formula": "La2MnIr4Ge3", "space_group": "P-4m2", "property": "plasma frequency and Fermi velocity", "method": {"name": "r²SCAN", "program": "The DFT code and BoltzTraP2 26.3.1", "known_error": "In our tests on 28 metals, its plasma frequencies missed the measured ones by 13% in the median and were mostly too high, most of all in the magnets Fe and FeSn, at 1.7 and 2.6 times the measured."}, "notes": ["BoltzTraP2 interpolated the bands from 7322 irreducible k-points. The sums over the Fermi surface are at 300 K, without spin–orbit coupling. The plasma frequency is Drude's, unscreened. All electrons are taken to have one mean free path λ, which isn't calculated. Correlations that make electrons heavier are left out.", "These are the figures of the magnetic order that is given, and can change much with that order.", "The remaining notes are on the crystal's structure and ground state.", "r²SCAN can give a metal moments that are too large, or that the real one lacks, and can choose the wrong order."], "structure": {"cell": {"a": 4.231, "c": 10.432}, "sites": [["La", "2g", 0, 0.5, 0.2502], ["Mn", "1a", 0, 0, 0], ["Ir", "1c", 0.5, 0.5, 0.5], ["Ir", "1d", 0, 0, 0.5], ["Ir", "2g", 0, 0.5, 0.8675], ["Ge", "1b", 0.5, 0.5, 0], ["Ge", "2g", 0, 0.5, 0.6279]], "relaxed_in": "r²SCAN", "starting_structure": "a calculated one from the Alexandria database"}, "values": {"plasma_frequency_eV": 2.17, "rms_fermi_velocity_1e5_m_per_s": 2.29, "resistivity_times_mean_free_path_1e-16_ohm_m2": 29.3, "lowest_plasma_frequency_eV": 1.58, "highest_plasma_frequency_eV": 2.41, "resistivity_times_mean_free_path_along_best_axis_1e-16_ohm_m2": 25.3, "resistivity_times_mean_free_path_along_worst_axis_1e-16_ohm_m2": 42.7}, "ground_state": {"method": "r²SCAN", "program": "dft", "energy_above_hull_meV_per_atom": 0, "magnetic_order": "antiferromagnetic"}, "notes_on_the_results": {"notes": ["The plasma frequency is 2.41 eV in the ab plane and 1.58 along c, with a root mean square of 2.17. On their own k-mesh, these sums have 0.64 states per eV and atom at the Fermi level.", "The resistivity times λ is 25.3 × 10⁻¹⁶ Ω m² in the ab plane and 42.7 along c, with a harmonic mean of 29.3."]}, "run_times": {"this_property": ["r²SCAN single point with band energies, 39 runs (20 atoms, 243 k-points, spin-polarised): from 51 s (bands at 30 k-points) to 5.6 min (bands at 385 k-points) on 16 vCPUs, summing to 2.5 h.", "BoltzTraP2, band interpolation and Boltzmann transport, 6 runs (20 atoms, 16 bands): from 3 s (30 irreducible k-points) to 56 s (2,669 irreducible k-points) on 4 vCPUs (AMD EPYC), summing to 84 s.", "BoltzTraP2, band interpolation and Boltzmann transport (20 atoms, 16 bands, 7,322 irreducible k-points): 4.8 min on 32 vCPUs (AMD EPYC).", "Together these used 43 vCPU-hours."]}}